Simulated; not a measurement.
{"formula": "Ca2SiO4", "space_group": "P2_1/m", "property": "electric field gradients and quadrupole couplings", "method": {"name": "r²SCAN", "program": "dft", "known_error": "In our tests on 74 crystals, 83 quadrupole couplings of various elements lay typically 10% from the measured ones, and within 25% four times in five, though small ones can be far off."}, "notes": ["The gradients are for atoms at rest. Vzz is the tensor's principal value of largest size. A coupling is the size of eQVzz/h, for the isotope's tabulated quadrupole moment Q (Stone, IAEA, INDC(NDS)-0833, 2021). A site's number counts its element's sites in the structure's order.", "The remaining notes are on the crystal's structure and ground state.", "The gap in r²SCAN is typically 20 to 30% too narrow, by our tests."], "caution": "Some of these results are doubtful; see the notes after them.", "values": {"sites": {"Ca1": {"Vzz_1e21_V_per_m2": 2.13, "asymmetry": 0.87, "isotope": "43Ca", "quadrupole_coupling_size_MHz": 2.1, "highest_NQR_line_MHz": 0.413}, "Ca2": {"Vzz_1e21_V_per_m2": -5.42, "asymmetry": 0.64, "isotope": "43Ca", "quadrupole_coupling_size_MHz": 5.35, "highest_NQR_line_MHz": 1.1}, "Si": {"Vzz_1e21_V_per_m2": 1.27, "asymmetry": 0.26}, "O1": {"Vzz_1e21_V_per_m2": 3.51, "asymmetry": 0.49, "Vzz_axis": "towards a neighbouring Si", "isotope": "17O", "quadrupole_coupling_size_MHz": 2.17, "highest_NQR_line_MHz": 0.625}, "O2": {"Vzz_1e21_V_per_m2": 3.61, "asymmetry": 0.66, "Vzz_axis": "towards a neighbouring Si", "isotope": "17O", "quadrupole_coupling_size_MHz": 2.24, "highest_NQR_line_MHz": 0.626}, "O3": {"Vzz_1e21_V_per_m2": 4.17, "asymmetry": 0.23, "Vzz_axis": "towards a neighbouring Si", "isotope": "17O", "quadrupole_coupling_size_MHz": 2.58, "highest_NQR_line_MHz": 0.768}}}, "structure": {"cell": {"a": 5.308, "b": 6.992, "c": 5.472, "beta": 115.65}, "sites": [["Ca", "2a", 0, 0, 0], ["Ca", "2e", 0.2895, 0.25, 0.649], ["Si", "2e", 0.6474, 0.25, 0.3479], ["O", "2e", 0.3046, 0.25, 0.226], ["O", "2e", 0.7629, 0.25, 0.6823], ["O", "4f", 0.2406, 0.5618, 0.7463]], "relaxed_in": "r²SCAN", "starting_structure": "a calculated one from the Alexandria database"}, "ground_state": {"method": "r²SCAN", "program": "dft", "energy_above_hull_meV_per_atom": 35, "magnetic_order": "none"}, "notes_on_the_results": {"notes": ["By Löwdin's projections, O1's p orbital along the axis of Vzz holds 1.65 electrons, and the two across it 1.75 each on average; O2's p orbital along the axis of Vzz holds 1.65 electrons, and the two across it 1.75 each on average; O3's p orbital along the axis of Vzz holds 1.64 electrons, and the two across it 1.75 each on average. These counts move charge from anions to cations, so they compare only between sites with like neighbours, and to about 0.03 electron. In our tests an imbalance of under 0.2 electron followed the gradient poorly.", "Where the asymmetry is near 1, Vzz's sign and axis say little.", "The remaining notes are on the crystal's structure and ground state.", "The crystal lies 35 meV per atom above another structure of this formula, a measured one (COD 9014595) in space group Pnma."]}, "run_times": {"this_property": ["r²SCAN single point with electric field gradients (14 atoms, 224 k-points): 14 s on 4 vCPUs (AMD EPYC).", "r²SCAN single point (14 atoms, 224 k-points): 22 s on 4 vCPUs (AMD EPYC).", "Together these used 2.4 vCPU-minutes."]}}